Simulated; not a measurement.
{"formula": "Ni2VGe", "space_group": "P4/mmm", "property": "magnetic ordering temperature, exchange couplings and magnons", "method": {"name": "r²SCAN linear response, with a classical Monte Carlo", "program": "The DFT code and UppASD 6.0.2"}, "notes": ["The spins are turned slightly, with all the electrons free to relax, and the energy is mapped on E = −Σ J e·e over pairs of unit vectors, so a positive J favours parallel spins.", "The Curie–Weiss temperature is much rougher than an ordering temperature, and can have the wrong sign where couplings compete.", "A coupling's neighbours are the number of such pairs that an atom of its first site has, on average.", "The remaining notes are on the crystal's structure and ground state.", "r²SCAN can give a metal moments that are too large, or that the real one lacks, and can choose the wrong order."], "caution": "Some of these results are doubtful; see the notes after them.", "values": {"curie_temperature_K": 418, "mean_field_temperature_K": 509, "curie_weiss_temperature_K": 509, "model_keeps_the_order": true, "magnon_bandwidth_meV": 238, "spin_wave_stiffness_meV_Å2": 560, "exchange_stiffness_pJ_per_m": 11, "mean_spins_with_what_they_induce_μB": {"V": 2.47}, "chief_couplings": [{"pair": "V–V", "distance_Å": 3.57, "neighbours": 2, "J_meV": -1.9}, {"pair": "V–V", "distance_Å": 3.68, "neighbours": 4, "J_meV": -0.16}, {"pair": "V–V", "distance_Å": 5.13, "neighbours": 8, "J_meV": 17.0}, {"pair": "V–V", "distance_Å": 5.21, "neighbours": 4, "J_meV": -2.6}, {"pair": "V–V", "distance_Å": 6.32, "neighbours": 8, "J_meV": 1.5}, {"pair": "V–V", "distance_Å": 7.14, "neighbours": 2, "J_meV": -4.0}, {"pair": "V–V", "distance_Å": 10.71, "neighbours": 2, "J_meV": 3.7}, {"pair": "V–V", "distance_Å": 11.33, "neighbours": 8, "J_meV": -1.2}]}, "structure": {"cell": {"a": 3.685, "c": 3.572}, "sites": [["Ni", "2e", 0, 0.5, 0.5], ["V", "1a", 0, 0, 0], ["Ge", "1c", 0.5, 0.5, 0]], "relaxed_in": "r²SCAN", "starting_structure": "a calculated one from the Alexandria database"}, "ground_state": {"method": "r²SCAN", "program": "dft", "energy_above_hull_meV_per_atom": 103, "magnetic_order": "ferromagnetic"}, "notes_on_the_results": {"notes": ["In this calculation it is a metal. The moment on Ni (0.60 μB) counts as induced, and not as a spin. Induced moments are by Hirshfeld's partitioning.", "All of one atom's couplings add up to: V +132 meV. The model fades them out between 12 and 24 Å, and each sum is of the faded ones, though the chief couplings are given whole.", "In the model this order is stable against every small turn, so no spiral, canting or other order lies lower.", "The magnons are from linear spin-wave theory without anisotropy. The higher magnons would be broadened by the electrons' spin flips.", "The response is on a k-mesh of 2,000 points, with a smearing of 0.1 eV.", "A metal's distant couplings converge slowly. In our test on 142 metals of up to 16 atoms, by the force theorem, a k-mesh 1.5 times as fine, with the couplings faded out by 36 Å, changed the mean-field temperature by a median 1%. It changed those stiffnesses and magnon speeds that we would give as values by a median 3%, and one in ten by over 14%, and it reversed the order's stability against small turns in 9 of the metals."]}, "run_times": {"this_property": ["r²SCAN single point (4 atoms, 288 k-points, spin-polarised, light settings): 6 s on 4 vCPUs (Intel Xeon).", "r²SCAN single point with exchange couplings (4 atoms, 2,000 k-points, spin-polarised): 12 min on 4 vCPUs (Intel Xeon).", "UppASD, classical Heisenberg Monte Carlo temperature scan with the model's ground state and spin waves (1 spin and 602 couplings per cell, supercells of some thousands of spins): 4.0 min on 4 vCPUs (AMD EPYC).", "Together these used 64 vCPU-minutes."]}}